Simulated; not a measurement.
{"property": "binding of a point defect to a dislocation", "host": "AlP", "host_structure": "zinc-blende", "dislocation": "30° Shockley partial", "burgers_vector": "1/6⟨112⟩, 2.24 Å long", "line": "⟨110⟩", "glide_plane": "{111}", "core": "Al core", "form": "glide set, with its core atoms paired along the line", "defect": "Se in place of P", "series": ["Substitutes for P, and its vacancy, at the 30° Shockley partial (Al core) in AlP, by defect", "Se in place of P at the dislocations of AlP, by dislocation"], "definition": "The defect's energy in the perfect crystal less that at its best place found at the core, each over the same cell without it, so that a positive value means attraction. The defect is defined by the atoms added and removed, and may take any shape. The main value has the Fermi level 55% of the way up each method's own gap, which is about as near to the middle as the clean cores stay neutral in HSE06, and on each side the charge that HSE06 makes stable there, among those found. The cores' own bands keep their filling.", "cell": "A periodic cell of 576 atoms, 15.5 Å long along the line, has two straight dislocations of opposite sign, joined by a ribbon of intrinsic stacking fault. Each lies 19 Å from the nearest other, and the cell was strained to cancel its mean stress, except along the line. The two cores are chemically unlike, and can carry opposite charges, which shifts each one's electrostatic potential. One dislocation takes the defect.", "method": "Plane-wave PAW DFT in our DFT code, at 0 K, with no vibrations or spin–orbit coupling. Every run has a cutoff of 330 eV (the middle of its fade, and below the program's default for many elements) and Gaussian smearing of 0.01 eV. r²SCAN relaxed the structures, at its own lattice. The values in HSE06 and a dielectric-dependent r²SCAN hybrid (13.6% exact exchange, which is 1/ε∞ in r²SCAN) are single points on those. Each supercell's energy follows our DFT code's search for lower electronic states, magnetic ones included. The reference is a perfect supercell of 576 atoms with the same length along the line. Forces are under 0.02 eV/Å, at the k-point (¼, ¼, ¼). Charged cells have Kumagai and Oba's correction, with r²SCAN's static permittivity (a mean of 9.5), and the two cells are aligned by the potential at the atoms farthest from the cores. A charge counts only where our own test finds its carriers bound to the defect, and not spread through the cell or along a core. A carrier that only a hybrid's own relaxation would trap is missed.", "search": "At the core the learned potential PET-MAD made 68 relaxations, from unlike sites and from random leaps. At each charge of the main search another learned potential relaxed 48 starts. DFT relaxed 27 structures: the lowest of those and some sites picked for their strain or bonding, and at other charges its own lowest and some with a bond opened. The perfect crystal was searched likewise, with 3 in DFT.", "known_errors": "This kind of calculation missed its small check against measurements. In Si, r²SCAN binds neutral O 44% and neutral B 90% more strongly than measured, and neutral Au 53% more weakly, though measurements average over sites. A weaker check of sites, mostly against images of nitride alloys, passed with 9 of 10: in eight cases in GaN, AlN and diamond (four from one experiment) r²SCAN puts the solute on the observed side of the core, as its size alone would, and in GaN it picks the dislocation that gathers more Al, but not the one that gathers more Mg. Binding energies in other hosts, and the charge levels, are unchecked. In 15 repeats, a cell with 1.8 times the atoms changed r²SCAN's binding by 0.025 eV (3%) on average, and by up to 0.08 eV (20%) for a charged dopant in GaAs. In 5, a longer line changed it by 0.016 eV (1%) on average. In 29 random cases, two searches from different seeds, one twice as wide and neither with exchanges of atoms, gave main values within 0.05 eV in 25. For a vacancy and an interstitial in SiC they differed by 0.6 and 0.7 eV (19 and 66%). In 6 cases the energy at some charge differed by over 0.1 eV, so the other charges and the levels are less sure. On 67 bindings in 14 semiconductors, r²SCAN in VASP differed by 0.024 eV (2%) on average, and at most by 0.18 eV (43%), for Cu in InP. That leaves out five in which VASP ended in another spin state, and those in which it gave no value. In 58 tests of r²SCAN, PBEsol and RPBE on small cells, these settings gave forces within 0.5% of those at 600 eV with the default cores.", "doubts": ["A charged defect's binding here includes the electrostatic potential of a charged line, which depends on the distance to the other core, and in a real crystal on its screening.", "Some of these results are doubtful; see the notes after them."], "charge": {"at_the_core": 1, "in_the_perfect_crystal": 1}, "binding_energy_eV": {"r²SCAN": 0.32, "HSE06": 0.33, "dielectric-dependent r²SCAN hybrid": 0.34}, "agreement": "All find attraction. They span 0.02 eV, or 6% of their mean size.", "by_charge": {"+3": {"r²SCAN at the core": "4 Al at 2.48–2.52 Å, 0.0 μB, but not stable while the clean core is neutral, so the core itself may hold these carriers", "r²SCAN in the perfect crystal": "not calculated"}, "+2": {"r²SCAN at the core": "4 Al at 2.47–2.51 Å, 1.0 μB, but not stable while the clean core is neutral, so the core itself may hold these carriers", "r²SCAN in the perfect crystal": "not calculated"}, "+1": {"r²SCAN at the core": "4 Al at 2.50–2.57 Å, 0.0 μB", "r²SCAN in the perfect crystal": "4 Al at 2.52 Å, 0.0 μB", "binding_eV": {"r²SCAN": 0.32, "HSE06": 0.33}}, "0": {"r²SCAN at the core": "changes the other dislocation's bonds, probably by passing carriers to it", "r²SCAN in the perfect crystal": "leaves electrons in a band"}, "−1": {"r²SCAN at the core": "changes the other dislocation's bonds, probably by passing carriers to it", "r²SCAN in the perfect crystal": "leaves electrons in a band"}}, "charge_levels": {"about": "Transitions between the charges that count, in eV above the perfect crystal's valence edge, so with no shallow, hydrogen-like ones. HSE06 has only the charges that r²SCAN makes stable, or nearly so, in or near its gap, at the core or in the crystal. The core's are given only within the window in which the clean core stays neutral, as judged by the clean array's bands and by opening a bond to trap two carriers. Here it's narrowed by a deeper trap, which separate runs found by relaxing a guest's charged form without the guest.", "r²SCAN": {"crystal's_gap": 1.92, "in_the_perfect_crystal": "none found", "window": [1.04, 1.85], "at_the_core": "none found", "binding_eV_with_the_Fermi_level_at_the_window's_ends": [0.32, 0.32]}, "HSE06": {"crystal's_gap": 2.28, "in_the_perfect_crystal": "none found", "window": [1.26, 2.28], "at_the_core": "none found", "binding_eV_with_the_Fermi_level_at_the_window's_ends": [0.33, 0.33]}}, "by_place": {"about": "r²SCAN's binding at each unlike place that it relaxed, with the charge +1 there and in the perfect crystal.", "columns": ["x from the core's middle (Å)", "y", "the clean site's volume (% over the crystal's)", "nearest atoms", "binding (eV)"], "rows": [[-1.8, -0.4, 7.1, "4 Al at 2.50–2.57 Å", 0.32], [0.1, 2.8, -0.7, "4 Al at 2.46–2.51 Å", 0.32], [2.0, -0.4, 8.0, "4 Al at 2.52–2.57 Å", 0.31], [3.4, 2.7, 0.7, "4 Al at 2.48–2.58 Å", 0.22], [-0.4, -3.5, 4.9, "4 Al at 2.48–2.67 Å", 0.18], [-1.0, 6.0, -2.1, "4 Al at 2.48–2.52 Å", 0.17], [-0.4, -3.5, 4.2, "4 Al at 2.48–2.67 Å", 0.17], [8.5, -10.0, 0.0, "4 Al at 2.52–2.53 Å", 0.0, "between the dislocations"]]}, "structures_in_r²SCAN": {"about": "Of the main states. Atoms are given in Å from the guest, with z along the line, and at the core y normal to {111}. The crystal's nearest neighbours are 2.37 Å apart. A Löwdin charge depends on its basis, and suits only a comparison of the two places.", "clean_core": {"period_ang": 7.75, "in_7.75_ang_of_line": {"rings_of_3_4_5_or_7_atoms": {"5": 3}, "atoms_without_their_four_usual_neighbours": {"Al bonded to 1 Al and 3 P": 2}}, "shortest_and_longest_bonds_ang": {"Al–P": [2.32, 2.46], "Al–Al": [2.59, 2.59]}, "least_and_greatest_bond_angle_deg": [87, 127]}, "at_the_core": {"ang_from_the_core's_middle": 1.9, "side": "level with its middle", "clean_site's_Voronoi_volume_percent_over_the_crystal's": 7.1, "clean_site's_neighbours": {"Al": 4}, "electron's_potential_energy_at_the_clean_site_over_the_far_atoms'_eV": 0.24, "nearest_atoms": "4 Al at 2.50–2.57 Å", "ang_off_its_site": 0.01, "host_atoms_that_moved_over_0.3_bonds": 0, "Lowdin_charge_e": -0.15, "moment_added_to_the_cell_muB": 0.0, "charge_correction_eV": 0.08, "atoms": ["Se 0.00 0.00 0.00", "Al -1.28 0.80 2.00", "Al 0.20 -2.49 0.38", "Al -1.28 0.79 -2.06", "Al 2.06 1.07 -1.10", "P 1.40 -3.10 -1.53", "P -2.07 -3.19 0.31", "P 1.95 3.27 -0.31", "P -0.16 -0.07 3.85", "P -1.36 3.14 1.79", "P -3.45 -0.06 -1.85", "P -0.17 -0.07 -3.93", "P -3.45 -0.06 1.99", "P -1.33 3.15 -2.08", "P 4.03 -0.08 -0.68", "P 1.39 -3.13 2.38", "Al 1.90 1.00 -3.66"]}, "in_the_perfect_crystal": {"nearest_atoms": "4 Al at 2.52 Å", "ang_off_its_site": 0.0, "host_atoms_that_moved_over_0.3_bonds": 0, "Lowdin_charge_e": -0.14, "moment_added_to_the_cell_muB": 0.0, "charge_correction_eV": 0.08, "atoms": ["Se 0.00 0.00 0.00", "Al -1.19 0.84 2.06", "Al 2.38 0.84 0.00", "Al -1.19 0.84 -2.06", "Al 0.00 -2.52 0.00", "P 0.01 -0.01 3.89", "P -1.12 3.18 -1.93", "P 0.01 -0.01 -3.89", "P -3.37 -0.01 -1.93", "P 1.13 -3.17 -1.95", "P 3.36 -0.01 -1.95", "P -1.12 3.18 1.94", "P -2.25 -3.17 0.00", "P -3.37 -0.01 1.94", "P 2.24 3.18 0.00", "P 1.13 -3.17 1.95", "P 3.36 -0.01 1.95"]}}, "notes_on_the_results": {"doubts": ["In HSE06 the clean cell would itself take up charge at that Fermi level, so the neutral line isn't the true reference there."]}, "run_times": ["r²SCAN relaxation of the host alone in the dipole's cell, with a search for lower electronic states, in our DFT code (576 atoms): 26 s on one H100.", "a search of a defect's sites and shapes, with the learned potential PET-MAD, 2 runs (576 atoms): 190 to 231 s each on 16 vCPUs (AMD EPYC 9755).", "r²SCAN relaxation of the defect in the dipole's cell, with a search for lower electronic states, in our DFT code, 27 runs (576 atoms): 28 to 80 s each on one H100.", "relaxations with a learned potential, and not DFT, 8 runs (576 atoms): 4 to 9 s each on one shared H100.", "r²SCAN relaxation of the host after the guest has left, in the dipole's cell, with a search for lower electronic states, in our DFT code (576 atoms): 34 s on one H100.", "HSE06 single point of the defect in the dipole's cell, with a search for lower electronic states, in our DFT code, 3 runs (576 atoms): 53 to 54 s each on one H100.", "HSE06 single point of the host alone in the dipole's cell, with a search for lower electronic states, in our DFT code (576 atoms): 45 s on one H100.", "r²SCAN relaxation of carriers that the clean core traps, in the dipole's cell, with a search for lower electronic states, in our DFT code, 2 runs (576 atoms): 24 to 43 s each on one H100.", "HSE06 single point of carriers that the clean core traps, in the dipole's cell, with a search for lower electronic states, in our DFT code (576 atoms): 45 s on one H100.", "dielectric-dependent r²SCAN hybrid single point of the defect in the dipole's cell, with a search for lower electronic states, in our DFT code (576 atoms): 71 s on one H100.", "dielectric-dependent r²SCAN hybrid single point of the host alone in the dipole's cell, with a search for lower electronic states, in our DFT code (576 atoms): 65 s on one H100.", "r²SCAN relaxation of the host alone in the perfect supercell, with a search for lower electronic states, in our DFT code (576 atoms): 24 s on one H100.", "r²SCAN relaxation of the defect in the perfect supercell, with a search for lower electronic states, in our DFT code, 3 runs (576 atoms): 29 to 59 s each on one H100.", "HSE06 single point of the defect in the perfect supercell, with a search for lower electronic states, in our DFT code (576 atoms): 54 s on one H100.", "HSE06 single point of the host alone in the perfect supercell, with a search for lower electronic states, in our DFT code (576 atoms): 44 s on one H100.", "dielectric-dependent r²SCAN hybrid single point of the defect in the perfect supercell, with a search for lower electronic states, in our DFT code (576 atoms): 72 s on one H100.", "dielectric-dependent r²SCAN hybrid single point of the host alone in the perfect supercell, with a search for lower electronic states, in our DFT code (576 atoms): 68 s on one H100."]}